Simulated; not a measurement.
{"formula": "Cr4GaAl", "space_group": "P4/mmm", "property": "band gap", "method": {"name": "HSE06, without phonons or spin–orbit coupling", "program": "dft", "known_error": "In our tests HSE06 closed several narrow gaps, of up to 0.3 eV, and an optical one of 0.75 eV. A zero can also be false where the real crystal has a lower symmetry."}, "notes": ["The remaining notes are on the crystal's structure and ground state.", "r²SCAN puts the magnetic metals Cr, Fe and Co too low in energy beside many of their compounds, so one that has been made can seem unstable, most of all where that element is among its competing phases.", "r²SCAN can give a metal moments that are too large, or that the real one lacks, and can choose the wrong order."], "values": {"band_gap_eV": 0.0}, "structure": {"cell": {"a": 3.02, "c": 8.821}, "sites": [["Cr", "2g", 0, 0, 0.3258], ["Cr", "2h", 0.5, 0.5, 0.1733], ["Ga", "1a", 0, 0, 0], ["Al", "1d", 0.5, 0.5, 0.5]], "relaxed_in": "r²SCAN", "starting_structure": "a calculated one from the Open Quantum Materials Database"}, "ground_state": {"method": "r²SCAN", "program": "dft", "energy_above_hull_meV_per_atom": 17, "band_gap_eV": 0.0, "magnetic_order": "ferrimagnetic"}, "notes_on_the_results": {"notes": ["Neither spin has a gap at the Fermi level in HSE06."]}, "run_times": {"this_property": ["HSE06 single point with band energies (6 atoms, 243 k-points, bands at 12 k-points, spin-polarised): 5.3 min on 16 vCPUs (AMD EPYC).", "HSE06 single point (6 atoms, 243 k-points, spin-polarised): 78 s on 16 vCPUs (AMD EPYC).", "Together these used 1.8 vCPU-hours."]}}